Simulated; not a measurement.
{"material": "amorphous Ta₆₅N₃₅", "nominal_atomic_percent": {"N": 35, "Ta": 65}, "how_its_cells_were_made": "The learned potential PET-MAD-S 1.6 cooled 6 melts of about 100 atoms (starting temperature 4300 to 4500 K) at 97 to 300 K/ps, with its pressure corrected to DFT's, to 45% of their starting temperature, and then to 300 K in a few ps. VASP, in r²SCAN at one k-point, without spin, then relaxed each glass's atoms and volume at 0 K. Springs keep nitrogen atoms from pairing while a cell is hot, so a real melt might lose that nitrogen as gas. So fast a quench leaves more disorder than a real glass has, and the composition may really crystallise or unmix.", "cell": "Number 4 of 6. One cell's values scatter about the glass's.", "atoms_in_the_cell": {"N": 35, "Ta": 65}, "structure": {"method": "A learned potential's quench, relaxed in r²SCAN by VASP.", "cubic_cell_side_angstrom": 11.18, "positions_angstrom": {"N": [[0.24, 9.77, 6.69], [8.85, 1.41, 1.48], [8.17, 6.96, 10.18], [6.1, 3.57, 8.71], [1.68, 0.94, 5.2], [10.89, 5.89, 6.24], [1.96, 7.27, 6.03], [6.5, 9.3, 7.65], [10.28, 6.9, 0.87], [1.67, 9.59, 10.98], [7.03, 1.9, 6.78], [2.55, 3.23, 7.18], [0.78, 3.71, 2.03], [3.11, 3.92, 10.03], [5.17, 9.72, 10.3], [4.87, 6.3, 8.54], [1.95, 7.18, 0.72], [3.59, 0.17, 8.14], [3.19, 9.83, 5.42], [6.38, 10.05, 2.96], [10.49, 2.04, 5.08], [2.6, 1.0, 10.99], [4.91, 1.32, 3.0], [6.91, 5.82, 5.68], [6.99, 2.9, 3.0], [10.73, 8.37, 9.04], [0.98, 8.53, 3.28], [9.09, 1.1, 8.78], [5.15, 4.52, 1.14], [6.66, 2.29, 0.25], [10.1, 6.72, 3.68], [4.64, 7.4, 0.93], [3.45, 9.86, 2.5], [0.9, 0.32, 8.92], [4.63, 0.98, 5.8]], "Ta": [[9.93, 4.62, 7.99], [7.24, 4.12, 1.22], [3.08, 7.0, 7.8], [4.67, 7.71, 10.02], [8.91, 6.55, 5.5], [3.28, 10.44, 9.99], [7.91, 10.82, 4.39], [10.31, 2.74, 0.85], [6.68, 5.58, 9.37], [4.79, 10.7, 4.17], [5.13, 9.45, 1.31], [10.21, 11.13, 2.24], [9.93, 8.81, 3.87], [0.7, 5.55, 0.93], [2.27, 4.68, 3.38], [3.45, 0.65, 1.67], [5.23, 1.65, 7.82], [4.18, 4.28, 7.88], [9.06, 1.88, 6.71], [1.45, 7.79, 9.94], [7.91, 2.81, 9.68], [3.77, 7.78, 5.16], [8.62, 6.79, 2.3], [1.9, 10.93, 6.94], [2.08, 2.9, 0.62], [0.88, 2.0, 3.47], [7.97, 9.41, 1.76], [9.38, 5.26, 10.78], [0.8, 2.3, 6.74], [10.61, 11.17, 5.31], [4.83, 10.11, 6.81], [6.02, 0.44, 10.54], [8.32, 9.11, 6.43], [5.2, 6.11, 2.64], [8.99, 7.16, 8.34], [1.25, 4.71, 9.52], [1.88, 10.38, 3.82], [0.86, 6.81, 4.36], [10.25, 4.73, 2.91], [6.19, 7.25, 7.0], [6.81, 0.93, 2.0], [2.94, 7.79, 2.42], [3.31, 2.52, 5.35], [7.26, 4.2, 6.99], [10.77, 2.27, 9.33], [10.37, 4.09, 5.35], [6.24, 2.06, 4.85], [9.02, 2.14, 3.49], [4.94, 5.08, 5.2], [6.6, 8.17, 4.16], [0.65, 0.22, 11.07], [0.51, 8.74, 1.26], [1.68, 5.08, 6.48], [9.64, 8.56, 10.79], [2.54, 1.94, 9.04], [7.41, 0.07, 8.02], [0.23, 7.8, 7.13], [3.45, 5.57, 0.33], [10.35, 10.47, 8.43], [5.06, 3.3, 10.55], [7.42, 4.64, 4.02], [7.13, 9.02, 9.68], [4.49, 3.29, 2.67], [6.77, 7.12, 0.48], [8.82, 0.26, 10.83]]}}, "density": {"method": "The volume that VASP's r²SCAN gave after the learned potential's quench.", "known_error": "Against 31 measured amorphous metals it was 3% high on average, and its root-mean-square error in a change was 9%.", "g_per_cm3": 14.6}, "resistivity": {"method": "Calculated by the Kubo–Greenwood formula, in r²SCAN without spin, by our plane-wave PAW DFT code, at 500 eV on a shifted 3×3×3 mesh. The formula's delta function is broadened to a half-width of 0.1 eV at 1/e of its height. The conductivity is averaged over the axes. The structure is VASP's relaxed one, with no thermal motion, so the temperature enters only by the Fermi function. Spin–orbit coupling, localisation beyond the cell, and a real sample's impurities, voids and surfaces are left out.", "known_error": "It narrowly missed our bar on 93 measured amorphous metals with under 40% of Mn, Fe and Co. It was about 10% low on average, and the root-mean-square error of the logarithm was 26% (32% among films), against 53% for one constant. By a split made afterwards, the 71 that are based on transition metals give 21% against 28%, with 83% of clearly different pairs in the right order, where our bar is 85%. All ten that measure over 300 µΩ cm came out at 0.4 to 0.7 of that. Only one of the 93 held nitrogen, and none was a boride or phosphide of an early transition metal.", "at_300_k_microohm_cm": 199.0, "at_other_broadenings_microohm_cm": {"0.05 eV": 218.0, "0.2 eV": 207.0, "0.4 eV": 209.0}, "notes_on_the_results": {"cautions": ["Among the checked alloys that were calculated at 100 to 200 µΩ cm, one constant did as well as this method (22%), so a small difference from another such alloy may not be real."]}}, "density_of_states": {"method": "Our sums over the same levels, in r²SCAN without spin, by our plane-wave PAW DFT code, each broadened by exp(−x²/s²) with s = 0.15 eV, and counting both spins.", "known_error": "It wasn't checked against measurements. A measured Sommerfeld coefficient is larger than the bare one, by the electrons' coupling to vibrations and spins.", "at_the_fermi_level_per_ev_and_atom": 0.42}, "run_times": ["r²SCAN ground state and Kubo–Greenwood sums in our DFT code (100 atoms): 204 s on 16 vCPUs (AMD EPYC)."]}